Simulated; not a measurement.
{"formula": "Mg4Zn2In", "space_group": "R-3m", "property": "orbital make-up of the electronic states", "method": {"name": "r²SCAN, with Löwdin's projections of the states", "program": "our DFT code", "known_error": "In our tests on 61 crystals, our DFT code and VASP agreed within 0.05 eV on a centre and 1 point on a share nine times in ten, but another choice of orbitals often changes a share by 10 to 60% of itself, and typically moves a centre by 0.1 eV, or by 0.3 for an early metal's d and 0.7 for a metal's p."}, "notes": ["Our DFT code projects the states on free atoms' orbitals, made orthogonal by Löwdin's method, and our own script averages over energy, so counts and shares are approximate.", "A shell's centre is the mean energy of the middle 80% of its filled states, over all its element's atoms, and its marks are the means around their 10% and 90% points. Its count includes its share of the bonds, so a formally empty shell has one too.", "In our tests against measurement (in arXiv:1505.05245 and arXiv:2007.11150), r²SCAN put the d states of Zn and Cd 1.6 to 3.2 eV too high.", "Energies are from the Fermi level, and states are counted down to −17 eV. A shell may have gaps between its marks, so its centre is a mean and needn't be a level. Weight in a distant band can pull a mark far out, and the centre too.", "Densities of states are of both spins, and are converged to about 5%, except beside narrow peaks and in dips. Those at the Fermi level are averaged over about 0.1 eV, so beside a steep edge they take in its tail.", "These states are calculated without spin–orbit coupling, which would split In 5p."], "caution": "Some of these results are doubtful; see the notes after them.", "values": {"filled_shells": {"Zn 3d": {"electrons_per_atom": 10.0, "centre_eV": -7.65, "lower_mark_eV": -7.7, "upper_mark_eV": -7.6}, "In 5s": {"electrons_per_atom": 1.7, "centre_eV": -5.93, "lower_mark_eV": -8.5, "upper_mark_eV": -1.9}, "In 5p": {"electrons_per_atom": 3.7, "centre_eV": -3.03, "lower_mark_eV": -6.3, "upper_mark_eV": -0.8}}, "states_at_the_fermi_level_per_eV_per_atom": 0.38, "mean_states_per_eV_per_atom_in_ranges_from_the_fermi_level": {"−1.5 to 0 eV": 0.33, "−0.3 to 0 eV": 0.35, "0 to 0.3 eV": 0.36, "0 to 1.5 eV": 0.34}, "shares_at_the_fermi_level_percent": {"In 5p": 14, "In 5s": 5, "the rest": 81}, "states_at_the_fermi_level_per_eV_per_atom_of_its_element": {"Zn 3d": 0.005, "In 5s": 0.13, "In 5p": 0.36}}, "structure": {"cell": {"a": 4.683, "c": 22.891}, "sites": [["Mg", "6c", 0, 0, 0.1312], ["Mg", "6c", 0, 0, 0.3879], ["Zn", "6c", 0, 0, 0.2507], ["In", "3a", 0, 0, 0]], "relaxed_in": "r²SCAN", "starting_structure": "a calculated one from the Alexandria database"}, "ground_state": {"method": "r²SCAN", "program": "our DFT code", "energy_above_hull_meV_per_atom": 117, "magnetic_order": "none"}, "notes_on_the_results": {"notes": ["Within 1.5 eV of the Fermi level the density of states, per eV and atom and averaged over about 0.1 eV, is highest (0.38) at the Fermi level. Within 1.5 eV of the Fermi level it is lowest (0.30) at −1.40 eV.", "The rest of the states lies in shells that aren't named, such as most elements' outer s, or in no orbital, as between the atoms. At the Fermi level it is so large that the named shells are a poor description. Most metals' empty p shells aren't projected on, so their neighbours' counts and shares take in part of that weight."]}, "run_times": {"this_property": ["Our DFT code, r²SCAN single point with density of states (7 atoms, 9×9×9 k-mesh, 17×17×17 k-mesh for the density of states): 17 s on 16 vCPUs (Intel Xeon)."]}}